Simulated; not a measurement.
{"formula": "Ni3GeSe5", "space_group": "P2/m", "property": "magnetic ground state among collinear orders", "method": {"name": "r²SCAN", "program": "dft", "known_error": "On metals of V to Ni other than oxides and halides in our tests, it told rightly whether a magnet has a net moment or is an antiferromagnet in 82 of 96, made strong magnets' net moments 14% too large on average, and gave moments to 13 of 22 that have no magnetic order. Its competing phases and elements may have used any of our builds. Put on one zero, their energies agreed within 0.13 meV per atom in nine of ten, but about one magnetic run in fifty ended in another state."}, "notes": ["The moments are spins alone, and a site's is that within a sphere whose radius is about 0.4 of its atom's shortest bond.", "A label such as Ni1 counts that element's sites, in the structure's order.", "Plain r²SCAN's moments in the antiferromagnetic metals that we tested were about right where the measured ones are large, but 1 to 2 μB too high where those are about 2 μB or less. Plain r²SCAN also gives moments, small or large, to many metals that have no magnetic order.", "Without a U, r²SCAN can turn an insulating sulfide or selenide with moments into a metal, as r²SCAN did GaV₄S₈ in our tests, though most such metals had no gap in HSE06 either."], "caution": "Some of these results are doubtful; see the notes after them.", "structure": {"cell": {"a": 5.904, "b": 3.696, "c": 14.7, "beta": 90.26}, "sites": [["Ni", "1a", 0, 0, 0], ["Ni", "1h", 0.5, 0.5, 0.5], ["Ni", "2m", 0.0123, 0, 0.6659], ["Ni", "2n", 0.4905, 0.5, 0.1663], ["Ge", "2m", 0.3632, 0, 0.2635], ["Se", "2m", 0.3826, 0, 0.932], ["Se", "2m", 0.3871, 0, 0.6015], ["Se", "2n", 0.1218, 0.5, 0.1025], ["Se", "2n", 0.1201, 0.5, 0.4304], ["Se", "2n", 0.142, 0.5, 0.7649]], "relaxed_in": "r²SCAN", "starting_structure": "a calculated one from the Alexandria database"}, "values": {"magnetic_order": "antiferromagnetic", "kind_of_order_is_decided_in_this_method": true, "net_moment_μB_per_formula_unit": 0.0, "site_moments_μB": {"Ni1": [1.03, -1.03], "Ni2": [1.1, -1.1], "Ni3": [0.81, -0.81], "Se4": [0.04, -0.04]}, "list_of_orders": [{"order": "the ground state's order (spins opposed in all of the Ni1–Ni1 pairs at 3.68 Å, half of the Ni2–Ni3 pairs at 4.21 Å, all of the Ni3–Ni3 pairs at 4.89 Å, none of the Ni1–Ni3 pairs at 4.91 Å and none of the Ni1–Ni1 pairs at 5.94 Å)", "energy_meV_per_magnetic_atom": -11.3}, {"order": "spins opposed in all of the Ni1–Ni1 pairs at 3.68 Å, half of the Ni2–Ni3 pairs at 4.21 Å, none of the Ni3–Ni3 pairs at 4.89 Å, none of the Ni1–Ni3 pairs at 4.91 Å and none of the Ni1–Ni1 pairs at 5.94 Å", "energy_meV_per_magnetic_atom": -8.0}, {"order": "spins opposed in none of the Ni1–Ni1 pairs at 3.68 Å, all of the Ni2–Ni3 pairs at 4.21 Å, none of the Ni3–Ni3 pairs at 4.89 Å, all of the Ni1–Ni3 pairs at 4.91 Å and none of the Ni1–Ni1 pairs at 5.94 Å (0.5 to 1.1 μB on Ni)", "energy_meV_per_magnetic_atom": 0}]}, "ground_state": {"method": "r²SCAN", "program": "dft", "energy_above_hull_meV_per_atom": 64}, "notes_on_the_results": {"notes": ["By their coarse meshes of k-points, the list's energies can be several meV off.", "Spins are opposed in all of the Ni1–Ni1 pairs at 3.70 Å and in all of the Ni2–Ni2 pairs at 3.70 Å. The spins form (011) layers 1.2 Å apart, three up and three down.", "This is the lowest state found from 44 collinear starts. The list's distances and energies, per magnetic atom, are from rougher runs with fewer k-points, on the structure relaxed from parallel spins. With the two compared states relaxed and with the full k-points, this state lies 17.1 meV per magnetic atom below the state that parallel spins led to. Some spins of a parallel start turned over by themselves, so there is no relaxed parallel state to compare with. The list leaves out further states, from +11.0 up. The atoms that count as magnetic here are 2/3 of the Ni.", "In its magnetic order, a distortion shifts atoms by up to 0.02 Å, which is averaged out in the structure that is given."]}}